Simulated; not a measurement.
{"material": "amorphous SiO₂/largely crystalline HfO₂ with an oxide layer of 50% Ca and 50% Dy", "family": "dipole layers between amorphous silica and largely crystalline hafnia", "design": {"dopant": "Ca", "codopant": "Dy", "share": 50}, "added_cations_1e14_per_cm2": {"Ca": 3.63, "Dy": 3.63}, "method": "Learned potentials made this structure. NEP89 quenched the two films, and PET-MAD relaxed them, and then, with every mass set to 25 u, melted the middle of the stack at 5000 K, held it at 3200 K for 4.5 ps, cooled it to 1400 K in 9 ps and then to 100 K, and relaxed it. r²SCAN in our DFT code at 500 eV (PAW, Γ point, dipole correction) then relaxed it for up to 12 steps, towards 0.12 eV/Å. Atoms tagged 0 stayed where the potentials put them, and those tagged 2 moved as one body. The undoped stacks' and crystalline oxides' values were calculated beforehand in our DFT code, with the same PAW files. A threshold shift is the vacuum step of a blank, which is the same stack with a layer of HfO₂, less this stack's. The learned potential is poor for open 4f shells, so it melted Y in place of Dy, and only the DFT relaxation tells the two apart. There Dy is trivalent, with its 4f electrons held in the core, so their levels are left out of the gap.", "check_against_measurements": "This method missed its check: for six elements, differences between mean shifts were 0.32 V off, where 0.25 was allowed and predicting no change gives 0.44. That supports a large change's direction, and not its size. The other quantities are unchecked. No measured shift was compared for Ca. Measured with Dy alone, in other stacks: about −0.25 V from a 1 nm cap, of which an unknown share reached the interface (Van Elshocht et al., Journal of Vacuum Science and Technology B 27, 209, 2009).", "limits": "There is no silicon channel, gate metal or fixed charge, and the layer was put at the interface by hand. The potentials have no explicit long-range electrostatics. PET-MAD's energies favour large dipoles more than r²SCAN's do, so it probably exaggerates differences between layers. The slab's free faces can set its gap. The melt's height is fixed by an assumed volume for each oxide, which the added thickness mostly repeats.", "note": "This is one small glass. Its step scatters from glass to glass by 0.6 to 1.2 V, depending on the layer, so only the mean of many is a prediction. A state's shares are as our DFT code divides it among the atoms, and another division would give other shares.", "caution": "Some of these results are doubtful; see the notes after them.", "zero_of_the_shifts": "The blank only adds HfO₂ to HfO₂, which should shift nothing, yet its vacuum step lies 0.26 ± 0.05 V from that of the stack with no layer, for an unknown cause. So the zero of these shifts is unsure by about that much, and those from the blank were mostly more negative than the measured ones.", "threshold_shift_of_all_cells_V": {"mean": -0.68, "standard_error": 0.082, "cells": 128, "mean_from_the_stack_with_no_layer": -0.415}, "r2SCAN": {"vacuum_step_hafnia_less_silica_eV": -0.422, "slab_gap_eV": 3.915, "highest_filled_state_shares": {"O": 0.96, "Si": 0.0, "Hf": 0.04, "Ca": 0.0, "Dy": 0.0}, "lowest_empty_state_shares": {"O": 0.58, "Si": 0.05, "Hf": 0.18, "Ca": 0.04, "Dy": 0.15}, "threshold_shift_V": -1.577, "largest_force_left_eV_per_angstrom": 0.115, "dopants": {"Ca": {"effective_coordination_number": 4.86, "oxygen_bond_angstrom": 2.406, "share_of_its_oxygens_on_Si": 0.6, "share_of_its_oxygens_on_Hf": 0.45}, "Dy": {"effective_coordination_number": 5.14, "oxygen_bond_angstrom": 2.267, "share_of_its_oxygens_on_Si": 0.53, "share_of_its_oxygens_on_Hf": 0.58}}, "Si_O_Si_bridges": 41, "oxygens_on_one_Si": 14, "O_O_bonds": 0}, "HSE06_on_that_structure": {"vacuum_step_hafnia_less_silica_eV": -0.501, "slab_gap_eV": 4.977}, "structure_from_the_learned_potentials": {"cell_angstrom": [10.5, 10.5, 29.0], "elements": "O O O O Si O O Si O O O Si O O Si O O Si O O O O O O O O O O Si O Si O Si O O Si O Si O O O O Si O Si O O Si O O Si Si Si O O Si O O O O O Si Si O Si Si O Si Si Si O O O O O O O O O O O Hf Hf O Hf Hf O O O O O O O O O O O O O Hf O Hf O Hf O O O Hf O O O O Hf O O O O O Hf O Hf O Hf Hf Hf Hf Hf Hf Hf Hf O O O Hf Hf O O Hf O O O Hf O Hf Ca O O O Dy O Ca O O O O O Ca Dy O Dy Dy Ca", "tags": "101111010100111100110011010010011000100010010101010101110000000101001001112111112221212111222121222222121211122211112212112111112122122222221112111111111111111111", "positions_angstrom": [[1.407, 1.964, 9.9], [8.316, 8.392, 5.468], [5.168, 1.423, 10.299], [10.327, 0.856, 15.154], [1.137, 2.51, 11.432], [7.595, 1.903, 11.066], [6.318, 6.711, 5.29], [4.466, 8.726, 14.8], [1.421, 1.264, 5.543], [6.047, 9.428, 10.389], [6.534, 1.057, 5.968], [5.37, 5.598, 5.981], [4.234, 5.22, 9.695], [5.978, 3.946, 11.012], [6.946, 8.132, 10.788], [10.118, 1.932, 11.653], [9.181, 1.003, 5.61], [1.27, 0.757, 8.84], [5.786, 8.715, 15.819], [7.447, 8.123, 12.315], [0.269, 9.429, 5.744], [5.67, 9.144, 5.776], [6.366, 6.642, 10.44], [3.128, 7.522, 8.97], [2.613, 5.385, 7.584], [10.355, 6.292, 12.834], [7.86, 4.992, 8.146], [8.038, 2.604, 7.326], [5.313, 5.43, 10.878], [3.978, 0.631, 5.744], [2.709, 4.539, 6.2], [9.587, 5.91, 10.32], [2.441, 8.675, 9.959], [3.137, 3.019, 6.497], [5.168, 0.045, 8.041], [8.206, 8.943, 8.368], [1.21, 9.708, 9.45], [0.126, 0.5, 6.127], [1.202, 4.577, 5.608], [2.591, 0.856, 7.913], [2.136, 2.011, 12.525], [9.595, 8.329, 7.79], [6.825, 8.054, 6.051], [4.658, 5.903, 12.255], [2.78, 1.459, 6.412], [9.102, 10.246, 12.9], [8.992, 4.563, 5.806], [10.082, 5.151, 11.742], [10.44, 6.802, 5.816], [5.83, 1.949, 12.846], [10.389, 5.257, 6.288], [9.702, 10.065, 14.391], [3.793, 6.082, 8.425], [1.014, 5.663, 18.617], [9.243, 3.463, 9.667], [6.043, 2.358, 11.285], [3.939, 5.173, 5.312], [8.042, 10.459, 7.803], [7.034, 8.044, 7.68], [0.086, 0.824, 7.739], [4.993, 6.322, 7.382], [9.786, 8.22, 6.174], [7.77, 4.099, 6.796], [8.308, 8.565, 9.943], [9.235, 4.966, 9.015], [4.973, 10.436, 9.654], [6.305, 4.276, 6.138], [5.329, 0.082, 6.419], [8.907, 2.829, 11.122], [7.97, 1.132, 6.691], [10.423, 5.112, 7.923], [1.849, 7.988, 11.287], [4.535, 1.787, 17.875], [7.449, 4.941, 18.214], [5.812, 7.122, 23.656], [6.554, 9.691, 18.03], [1.885, 0.592, 19.44], [6.504, 4.734, 14.277], [4.412, 0.088, 20.116], [9.584, 0.22, 20.05], [8.574, 1.87, 21.894], [1.854, 8.867, 23.283], [4.44, 0.119, 22.183], [3.782, 5.031, 18.008], [9.688, 3.62, 22.183], [2.924, 9.022, 19.543], [5.852, 5.365, 21.7], [9.113, 7.516, 17.64], [9.589, 5.068, 16.671], [5.962, 0.937, 15.345], [8.254, 7.116, 23.709], [3.002, 0.118, 23.707], [3.325, 5.369, 21.895], [1.982, 3.23, 19.639], [0.561, 7.12, 23.655], [9.711, 3.705, 19.961], [5.812, 3.618, 23.658], [0.604, 8.866, 21.698], [3.002, 3.618, 23.711], [1.854, 5.368, 23.283], [8.253, 0.118, 23.707], [7.106, 8.867, 23.284], [0.046, 8.694, 14.451], [1.854, 1.866, 23.283], [9.497, 7.073, 20.055], [0.602, 5.369, 21.696], [3.793, 3.151, 14.922], [5.009, 10.45, 16.987], [3.783, 9.206, 17.852], [3.325, 1.869, 21.894], [8.576, 8.867, 21.894], [8.574, 5.369, 21.893], [5.958, 3.541, 18.424], [8.211, 9.927, 15.191], [10.303, 2.17, 17.654], [7.936, 2.883, 15.581], [8.253, 3.62, 23.71], [5.852, 1.86, 21.701], [8.857, 1.418, 16.689], [0.602, 1.859, 21.699], [2.66, 5.281, 19.562], [4.615, 3.526, 20.032], [7.105, 1.866, 23.285], [9.915, 8.839, 19.107], [7.677, 4.85, 16.118], [7.723, 8.655, 16.729], [0.313, 1.988, 19.549], [9.562, 5.444, 18.787], [4.439, 3.619, 22.187], [3.464, 1.819, 19.578], [3.002, 7.118, 23.708], [5.853, 8.866, 21.7], [7.285, 2.06, 18.277], [9.69, 0.119, 22.182], [7.105, 5.368, 23.285], [3.325, 8.868, 21.893], [0.562, 3.62, 23.652], [4.44, 7.12, 22.184], [5.812, 0.119, 23.656], [0.561, 0.118, 23.655], [5.717, 4.05, 16.528], [5.731, 2.853, 14.757], [1.747, 5.753, 14.96], [9.69, 7.119, 22.181], [10.07, 8.434, 11.799], [8.846, 4.14, 12.12], [3.473, 7.127, 20.047], [7.813, 6.835, 15.395], [3.561, 5.146, 15.909], [1.214, 8.574, 18.68], [2.445, 6.371, 12.833], [5.179, 8.98, 13.359], [4.106, 7.123, 14.742], [3.569, 9.97, 15.294], [9.057, 10.037, 17.581], [0.938, 4.215, 11.486], [7.052, 0.472, 19.891], [6.223, 6.783, 13.697], [3.588, 9.816, 10.147], [10.394, 6.64, 15.303], [6.857, 10.393, 13.405], [2.264, 1.385, 14.575]]}, "structure_after_r2SCAN": {"cell_angstrom": [10.5, 10.5, 29.0], "elements": "O O O O Si O O Si O O O Si O O Si O O Si O O O O O O O O O O Si O Si O Si O O Si O Si O O O O Si O Si O O Si O O Si Si Si O O Si O O O O O Si Si O Si Si O Si Si Si O O O O O O O O O O O Hf Hf O Hf Hf O O O O O O O O O O O O O Hf O Hf O Hf O O O Hf O O O O Hf O O O O O Hf O Hf O Hf Hf Hf Hf Hf Hf Hf Hf O O O Hf Hf O O Hf O O O Hf O Hf Ca O O O Dy O Ca O O O O O Ca Dy O Dy Dy Ca", "tags": "101111010100111100110011010010011000100010010101010101110000000101001001112111112221212111222121222222121211122211112212112111112122122222221112111111111111111111", "positions_angstrom": [[1.408, 1.973, 9.88], [8.316, 8.392, 5.468], [5.103, 1.468, 10.219], [10.235, 0.839, 14.986], [1.104, 2.5, 11.411], [7.566, 1.887, 10.911], [6.318, 6.711, 5.29], [4.338, 8.722, 14.615], [1.421, 1.264, 5.543], [6.049, 9.493, 10.406], [6.534, 1.057, 5.968], [5.37, 5.598, 5.981], [4.205, 5.177, 9.665], [6.012, 3.967, 10.928], [6.89, 8.143, 10.766], [10.091, 1.897, 11.592], [9.181, 1.003, 5.61], [1.27, 0.757, 8.84], [5.737, 8.71, 15.541], [7.36, 8.088, 12.296], [0.269, 9.429, 5.744], [5.67, 9.144, 5.776], [6.282, 6.677, 10.373], [3.14, 7.52, 8.964], [2.613, 5.385, 7.584], [10.272, 6.25, 12.833], [7.86, 4.992, 8.146], [8.038, 2.604, 7.326], [5.287, 5.421, 10.835], [3.978, 0.631, 5.744], [2.709, 4.539, 6.2], [9.549, 5.901, 10.326], [2.428, 8.662, 9.952], [3.137, 3.019, 6.497], [5.168, 0.045, 8.041], [8.206, 8.943, 8.368], [1.216, 9.708, 9.431], [0.126, 0.5, 6.127], [1.202, 4.577, 5.608], [2.591, 0.856, 7.913], [2.085, 1.99, 12.51], [9.595, 8.329, 7.79], [6.825, 8.054, 6.051], [4.607, 5.861, 12.203], [2.78, 1.459, 6.412], [8.949, 10.253, 12.742], [8.992, 4.563, 5.806], [10.022, 5.113, 11.741], [10.44, 6.802, 5.816], [5.811, 1.945, 12.726], [10.389, 5.257, 6.288], [9.586, 10.071, 14.216], [3.793, 6.082, 8.425], [0.978, 5.63, 18.405], [9.272, 3.455, 9.627], [6.035, 2.373, 11.181], [3.939, 5.173, 5.312], [8.042, 10.459, 7.803], [7.034, 8.044, 7.68], [0.086, 0.824, 7.739], [4.993, 6.322, 7.382], [9.786, 8.22, 6.174], [7.77, 4.099, 6.796], [8.27, 8.552, 9.937], [9.235, 4.966, 9.015], [4.945, 10.454, 9.647], [6.305, 4.276, 6.138], [5.329, 0.082, 6.419], [8.883, 2.789, 11.053], [7.97, 1.132, 6.691], [10.423, 5.112, 7.923], [1.808, 7.956, 11.252], [4.482, 1.748, 17.685], [7.419, 4.903, 18.053], [5.811, 7.089, 23.451], [6.47, 9.635, 17.829], [1.859, 0.564, 19.207], [6.424, 4.71, 14.137], [4.383, 0.05, 19.906], [9.583, 0.194, 19.846], [8.574, 1.838, 21.689], [1.854, 8.835, 23.078], [4.44, 0.086, 21.978], [3.761, 4.976, 17.889], [9.688, 3.588, 21.978], [2.885, 8.992, 19.351], [5.852, 5.333, 21.495], [9.151, 7.503, 17.393], [9.532, 5.01, 16.496], [5.885, 0.91, 15.19], [8.253, 7.084, 23.504], [3.001, 0.086, 23.502], [3.325, 5.336, 21.69], [1.95, 3.2, 19.461], [0.56, 7.088, 23.45], [9.692, 3.671, 19.762], [5.811, 3.585, 23.453], [0.603, 8.834, 21.492], [3.002, 3.585, 23.505], [1.853, 5.335, 23.077], [8.252, 0.085, 23.502], [7.106, 8.835, 23.079], [-0.074, 8.692, 14.243], [1.854, 1.834, 23.078], [9.468, 7.047, 19.84], [0.602, 5.336, 21.491], [3.713, 3.125, 14.834], [4.929, 10.415, 16.82], [3.759, 9.1, 17.666], [3.324, 1.837, 21.689], [8.576, 8.835, 21.688], [8.573, 5.337, 21.688], [5.915, 3.525, 18.264], [8.124, 9.899, 15.042], [10.253, 2.139, 17.457], [7.851, 2.834, 15.404], [8.252, 3.587, 23.505], [5.852, 1.828, 21.496], [8.767, 1.394, 16.545], [0.601, 1.827, 21.494], [2.591, 5.252, 19.405], [4.601, 3.467, 19.855], [7.104, 1.834, 23.08], [9.896, 8.806, 18.904], [7.624, 4.801, 15.952], [7.66, 8.61, 16.56], [0.288, 1.946, 19.347], [9.526, 5.399, 18.608], [4.439, 3.587, 21.982], [3.429, 1.79, 19.399], [3.002, 7.085, 23.503], [5.852, 8.834, 21.495], [7.235, 2.018, 18.083], [9.69, 0.087, 21.976], [7.104, 5.336, 23.08], [3.324, 8.836, 21.688], [0.561, 3.588, 23.447], [4.44, 7.088, 21.979], [5.812, 0.087, 23.451], [0.56, 0.086, 23.45], [5.664, 4.035, 16.381], [5.654, 2.833, 14.63], [1.678, 5.733, 14.873], [9.69, 7.086, 21.976], [10.016, 8.388, 11.795], [8.794, 4.082, 12.074], [3.4, 7.098, 19.857], [7.711, 6.798, 15.29], [3.494, 5.112, 15.8], [1.186, 8.553, 18.448], [2.397, 6.324, 12.77], [4.98, 8.964, 13.145], [3.993, 7.112, 14.625], [3.47, 9.96, 15.168], [8.959, 10.013, 17.423], [0.89, 4.199, 11.486], [7.011, 0.396, 19.695], [6.122, 6.791, 13.661], [3.581, 9.798, 10.146], [10.353, 6.658, 15.259], [6.708, 10.341, 13.307], [2.142, 1.38, 14.56]]}, "notes_on_the_results": {"known_limit": "Where our DFT code holds a lanthanide's 4f shell in the core, it uses pslibrary's PAW files with an added f projector. That projector was set by agreement with VASP, so a repeat in VASP isn't wholly independent. "}, "run_times": ["melt and quench of 2 cells with the learned potential PET-MAD, 64 runs (162 atoms): 2,986 to 5,353 s each on 4 vCPUs (AMD EPYC, Intel Xeon).", "r²SCAN relaxation in our DFT code, 128 runs (162 atoms): 137 to 1,012 s each on 16 vCPUs (AMD EPYC, Intel Xeon).", "HSE06 single point in our DFT code, 4 runs (162 atoms): 480 to 729 s each on 16 vCPUs (AMD EPYC)."]}